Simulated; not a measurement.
{"formula": "BaV(PO4)2", "space_group": "C2/m", "property": "infrared spectrum", "method": {"name": "r²SCAN+U (U = 1 eV on V), from the harmonic vibrations at Γ and the Born charges, with those charges from Berry phases, and with the electronic permittivity in HSE06", "program": "dft", "known_error": "In our tests of r²SCAN on 200 measured infrared and Raman lines of 41 crystals, half of the frequencies were within 1.6% and nine in ten within 7%, soft ones worst, but no intensity was compared with a measurement; none of those tests was on a magnet."}, "notes": ["In our tests HSE06's electronic permittivity was 5% below the measured one in MnO, and 7 to 25% below PBEsol+U's in four oxides.", "By symmetry, the optical modes are 9Ag + 6Bg, seen in Raman spectra alone; and 7Au + 11Bu, seen in infrared spectra alone.", "Only a few kinds of bond are examined in naming a mode's motion, so it may also stretch others.", "The magnetic order has less symmetry than the atoms, and the modes are averaged over its domains, so any splitting that it causes is left out.", "The lines are at their harmonic, transverse frequencies. Stability away from Γ wasn't calculated. Intensities are areas, averaged over directions and for a mole of the formula as it's written. A relative one has the largest as 100, and is null where symmetry forbids the line. Brackets give the direction of the field that is absorbed. Only the main shares of the kinetic energy are given.", "The remaining notes are on the crystal's structure and ground state.", "r²SCAN+U can choose the wrong magnetic order, or give one to a crystal that really has none.", "A U can give moments to a compound with one d electron that really has none, as it does the metal SrVO₃, and VO₂, whose ions really pair."], "caution": "Some of these results are doubtful; see the notes after them.", "structure": {"cell": {"a": 8.104, "b": 5.202, "c": 7.749, "beta": 95.49}, "sites": [["Ba", "2a", 0, 0, 0], ["V", "2c", 0, 0, 0.5], ["P", "4i", 0.3699, 0, 0.7046], ["O", "4i", 0.2246, 0, 0.5596], ["O", "4i", 0.3151, 0, 0.8858], ["O", "8j", 0.0254, 0.257, 0.3192]], "relaxed_in": "r²SCAN+U (U = 1 eV on V)", "starting_structure": "a calculated one, made by putting other elements into a structure from the Materials Project or the Crystallography Open Database and relaxing it with the learned potential PET-OMat"}, "values": {"infrared_active_lines": 18, "strongest_line_cm-1": 927, "its_intensity_km_per_mol": 3855, "total_intensity_km_per_mol": 14418, "highest_polar_longitudinal_frequency_cm-1": 1176, "lines": [{"frequency_cm-1": 77, "symmetry": "Au (∥ b)", "relative_intensity": 2, "raman_active": false, "kinetic_energy": "Ba 59%, O 26%"}, {"frequency_cm-1": 77, "symmetry": "Bu (⊥ b)", "relative_intensity": 0, "raman_active": false, "kinetic_energy": "Ba 63%, O 18%"}, {"frequency_cm-1": 109, "symmetry": "Bg", "relative_intensity": null, "raman_active": true, "kinetic_energy": "O 100%", "motion": "turns PO₄ groups"}, {"frequency_cm-1": 139, "symmetry": "Bu (⊥ b)", "relative_intensity": 6, "raman_active": false, "kinetic_energy": "Ba 57%, O 31%"}, {"frequency_cm-1": 150, "symmetry": "Au (∥ b)", "relative_intensity": 0, "raman_active": false, "kinetic_energy": "O 88%", "motion": "turns PO₄ groups"}, {"frequency_cm-1": 153, "symmetry": "Ag", "relative_intensity": null, "raman_active": true, "kinetic_energy": "O 75%, P 25%", "motion": "shifts PO₄ groups"}, {"frequency_cm-1": 193, "symmetry": "Bg", "relative_intensity": null, "raman_active": true, "kinetic_energy": "O 75%, P 25%", "motion": "shifts PO₄ groups"}, {"frequency_cm-1": 209, "symmetry": "Bu (⊥ b)", "relative_intensity": 1, "raman_active": false, "kinetic_energy": "O 79%", "motion": "turns PO₄ groups"}, {"frequency_cm-1": 229, "symmetry": "Ag", "relative_intensity": null, "raman_active": true, "kinetic_energy": "O 80%, P 20%", "motion": "shifts PO₄ groups"}, {"frequency_cm-1": 254, "symmetry": "Bg", "relative_intensity": null, "raman_active": true, "kinetic_energy": "O 100%", "motion": "turns PO₄ groups"}, {"frequency_cm-1": 260, "symmetry": "Au (∥ b)", "relative_intensity": 5, "raman_active": false, "kinetic_energy": "O 97%", "motion": "turns PO₄ groups"}, {"frequency_cm-1": 304, "symmetry": "Bu (⊥ b)", "relative_intensity": 43, "raman_active": false, "kinetic_energy": "V 66%, O 25%"}, {"frequency_cm-1": 314, "symmetry": "Au (∥ b)", "relative_intensity": 34, "raman_active": false, "kinetic_energy": "V 58%, O 42%"}, {"frequency_cm-1": 362, "symmetry": "Ag", "relative_intensity": null, "raman_active": true, "kinetic_energy": "O 80%, P 20%"}, {"frequency_cm-1": 399, "symmetry": "Bu (⊥ b)", "relative_intensity": 3, "raman_active": false, "kinetic_energy": "O 98%", "motion": "bends PO₄ groups"}, {"frequency_cm-1": 423, "symmetry": "Au (∥ b)", "relative_intensity": 4, "raman_active": false, "kinetic_energy": "O 96%", "motion": "bends PO₄ groups"}, {"frequency_cm-1": 424, "symmetry": "Ag", "relative_intensity": null, "raman_active": true, "kinetic_energy": "O 98%", "motion": "bends PO₄ groups"}, {"frequency_cm-1": 460, "symmetry": "Bg", "relative_intensity": null, "raman_active": true, "kinetic_energy": "O 100%", "motion": "bends PO₄ groups"}, {"frequency_cm-1": 470, "symmetry": "Bu (⊥ b)", "relative_intensity": 22, "raman_active": false, "kinetic_energy": "V 64%, O 34%", "motion": "stretches V–O"}, {"frequency_cm-1": 508, "symmetry": "Bu (⊥ b)", "relative_intensity": 7, "raman_active": false, "kinetic_energy": "O 69%, P 30%", "motion": "bends PO₄ groups"}, {"frequency_cm-1": 515, "symmetry": "Ag", "relative_intensity": null, "raman_active": true, "kinetic_energy": "O 67%, P 33%", "motion": "bends PO₄ groups"}, {"frequency_cm-1": 567, "symmetry": "Bg", "relative_intensity": null, "raman_active": true, "kinetic_energy": "O 62%, P 38%", "motion": "bends PO₄ groups"}, {"frequency_cm-1": 586, "symmetry": "Au (∥ b)", "relative_intensity": 0, "raman_active": false, "kinetic_energy": "O 58%, P 32%", "motion": "bends PO₄ groups"}, {"frequency_cm-1": 643, "symmetry": "Ag", "relative_intensity": null, "raman_active": true, "kinetic_energy": "O 75%, P 25%", "motion": "bends PO₄ groups"}, {"frequency_cm-1": 660, "symmetry": "Bu (⊥ b)", "relative_intensity": 8, "raman_active": false, "kinetic_energy": "O 58%, P 30%", "motion": "bends PO₄ groups"}, {"frequency_cm-1": 911, "symmetry": "Ag", "relative_intensity": null, "raman_active": true, "kinetic_energy": "O 69%, P 31%", "motion": "stretches P–O antisymmetrically"}, {"frequency_cm-1": 927, "symmetry": "Bu (⊥ b)", "relative_intensity": 100, "raman_active": false, "kinetic_energy": "O 65%, P 34%", "motion": "stretches P–O antisymmetrically"}, {"frequency_cm-1": 968, "symmetry": "Au (∥ b)", "relative_intensity": 85, "raman_active": false, "kinetic_energy": "O 60%, P 40%", "motion": "stretches P–O antisymmetrically"}, {"frequency_cm-1": 989, "symmetry": "Bg", "relative_intensity": null, "raman_active": true, "kinetic_energy": "O 64%, P 36%", "motion": "stretches P–O antisymmetrically"}, {"frequency_cm-1": 1006, "symmetry": "Bu (⊥ b)", "relative_intensity": 10, "raman_active": false, "kinetic_energy": "O 97%", "motion": "stretches P–O symmetrically"}, {"frequency_cm-1": 1027, "symmetry": "Ag", "relative_intensity": null, "raman_active": true, "kinetic_energy": "O 99%", "motion": "stretches P–O symmetrically"}, {"frequency_cm-1": 1085, "symmetry": "Bu (⊥ b)", "relative_intensity": 43, "raman_active": false, "kinetic_energy": "O 59%, P 41%", "motion": "stretches P–O antisymmetrically"}, {"frequency_cm-1": 1168, "symmetry": "Ag", "relative_intensity": null, "raman_active": true, "kinetic_energy": "O 58%, P 42%", "motion": "stretches P–O antisymmetrically"}]}, "ground_state": {"method": "r²SCAN+U", "program": "dft", "energy_above_hull_meV_per_atom": 0, "magnetic_order": "antiferromagnetic"}, "notes_on_the_results": {"notes": ["The second strongest line, at 968 cm⁻¹, is 85% as strong as the strongest, so a small error could make them change places.", "The Born charges, as means over directions and each element's atoms, are 2.81 for Ba, 5.32 for V, 4.35 for P and −2.10 for O. A line's dipole needn't follow from the mean Born charges, since their principal values run from 2.42 to 3.55 for Ba, from 3.91 to 6.75 for V, from 3.33 to 4.91 for P and from −4.79 to −0.92 for O."]}, "run_times": {"this_property": ["r²SCAN+U finite-difference Γ-point phonons with their ground state (24 atoms, 96 k-points, spin-polarised): 22 min on 16 vCPUs (Intel Xeon).", "r²SCAN+U single point with Berry-phase polarisation, 37 runs (24 atoms, 200 k-points, spin-polarised): 42 s to 2.2 min each on 16 vCPUs, summing to 61 min.", "HSE06 single point (24 atoms, 36 k-points, spin-polarised): 22 min on 16 vCPUs (Intel Xeon).", "HSE06 DFPT permittivity and Born charges with their ground state (24 atoms, 36 k-points, further k-points of its own for the field's response, spin-polarised): 9.8 min on 32 vCPUs (Intel Xeon).", "Together these used 33 vCPU-hours."]}}